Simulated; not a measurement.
{"formula": "DyAl3(BO3)4", "space_group": "R32", "property": "Bader charges", "method": {"name": "r²SCAN, with Bader's analysis of the density", "program": "our DFT code", "known_error": "In our tests on ten compounds of lanthanides with 4f in the core, our DFT code's charge on the lanthanide was 0.03 to 0.08 e higher than VASP's, and no other element's differed by more."}, "notes": ["Sites are numbered by element in the order of the structure's list, and are given only where an element's atoms differ by 0.05 e or more.", "A Bader charge is not an oxidation state: in a salt it's usually smaller, and in an alloy it also counts how the atoms share the space.", "Our own script averages the atoms' charges, and gives any maximum of the density on a bond between two like atoms of a non-metal or metalloid to those atoms.", "The remaining notes are on the crystal's structure and ground state.", "Dy is calculated as trivalent, with its 4f electrons held in the core, so their moment and levels are left out. Its PAW file is pslibrary's, regenerated with an added f projector that was set by agreement with VASP.", "The gap in r²SCAN is usually too narrow, but the 4f levels that are left out, above all Pr's and Tb's, can really lie inside a wide gap, and make the real one narrower still."], "structure": {"cell": {"a": 9.283, "c": 7.219}, "sites": [["Dy", "3a", 0, 0, 0], ["Al", "9d", 0.5557, 0, 0], ["B", "3b", 0, 0, 0.5], ["B", "9e", 0.4431, 0, 0.5], ["O", "9e", 0.5914, 0, 0.5], ["O", "9e", 0.8512, 0, 0.5], ["O", "18f", 0.0331, 0.2169, 0.1879]], "relaxed_in": "r²SCAN", "starting_structure": "a measured one from the Crystallography Open Database"}, "values": {"mean_charges_e": {"Dy": 2.28, "Al": 2.61, "B": 2.43, "O": -1.65}, "charges_of_unlike_sites_e": {"O1": -1.68, "O2": -1.68, "O3": -1.63}, "mean_basin_volumes_Å3": {"Dy": 13.3, "Al": 3.2, "B": 1.4, "O": 12.6}}, "ground_state": {"method": "r²SCAN", "program": "our DFT code", "energy_above_hull_meV_per_atom": 0, "magnetic_order_without_4f_moments": "none"}, "run_times": {"this_property": ["Our DFT code, r²SCAN single point with Bader charges (20 atoms, 208 k-points): 39 s on 4 vCPUs (AMD EPYC)."]}}